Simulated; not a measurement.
{"formula": "C19H12Cl2N2O4", "space_group": "P-1", "property": "orbital make-up of the electronic states", "method": {"name": "r²SCAN+rVV10, with Löwdin's projections of the states", "program": "our DFT code", "known_error": "In our tests on 61 crystals, our DFT code and VASP agreed within 0.05 eV on a centre and 1 point on a share nine times in ten, but another choice of orbitals often changes a share by 10 to 60% of itself, and typically moves a centre by 0.1 eV, or by 0.3 for an early metal's d and 0.7 for a metal's p."}, "notes": ["Our DFT code projects the states on free atoms' orbitals, made orthogonal by Löwdin's method, and our own script averages over energy, so counts and shares are approximate.", "A shell's centre is the mean energy of the middle 80% of its filled states, over all its element's atoms, and its marks are the means around their 10% and 90% points. Its count includes its share of the bonds, so a formally empty shell has one too.", "Energies are from the valence-band top, and states are counted down to −12 eV. A shell may have gaps between its marks, so its centre is a mean and needn't be a level. Weight in a distant band can pull a mark far out, and the centre too.", "The shares of the highest filled and the lowest empty state are means over any states that are degenerate with them. Those within 0.3 eV can differ, since a flatter band nearby can outweigh that state.", "The rest of the states lies in shells that aren't named, such as most elements' outer s, or in no orbital, as between the atoms."], "caution": "Some of these results are doubtful; see the notes after them.", "structure": {"cell": {"a": 5.273, "b": 7.727, "c": 22.459, "alpha": 88.9, "beta": 84.81, "gamma": 67.03}, "sites": [["C", "2i", 0.0215, 0.1008, 0.14], ["C", "2i", 0.0274, 0.0911, 0.3516], ["C", "2i", 0.0408, 0.6929, 0.9441], ["C", "2i", 0.0712, 0.2456, 0.1092], ["C", "2i", 0.0654, 0.8501, 0.4238], ["C", "2i", 0.125, 0.3315, 0.7076], ["C", "2i", 0.2151, 0.0638, 0.5579], ["C", "2i", 0.1472, 0.9819, 0.8841], ["C", "2i", 0.1917, 0.4552, 0.6703], ["C", "2i", 0.1869, 0.9259, 0.3789], ["C", "2i", 0.2003, 0.3061, 0.7663], ["C", "2i", 0.2048, 0.7751, 0.9674], ["C", "2i", 0.2157, 0.123, 0.8519], ["C", "2i", 0.2527, 0.8222, 0.6297], ["C", "2i", 0.2589, 0.918, 0.938], ["C", "2i", 0.3737, 0.8986, 0.5846], ["C", "2i", 0.3343, 0.5558, 0.6913], ["C", "2i", 0.339, 0.4107, 0.788], ["C", "2i", 0.4019, 0.5354, 0.7505], ["H", "2i", -0.003, 0.4196, 0.0329], ["H", "2i", 0.0153, 0.2512, 0.6917], ["H", "2i", 0.1216, 0.1496, 0.3161], ["H", "2i", 0.0548, 0.9451, 0.2069], ["H", "2i", 0.1371, 0.4731, 0.6245], ["H", "2i", 0.1961, 0.3099, 0.128], ["H", "2i", 0.3081, 0.1271, 0.5238], ["H", "2i", 0.3517, 0.1755, 0.8726], ["H", "2i", 0.4047, 0.8563, 0.3647], ["H", "2i", 0.3869, 0.9798, 0.9566], ["H", "2i", 0.3946, 0.3997, 0.8336], ["H", "2i", 0.5932, 0.8278, 0.5719], ["O", "2i", 0.1292, 0.0436, 0.1913], ["O", "2i", 0.2548, 0.5929, 0.0513], ["O", "2i", 0.4315, 0.6643, 0.6549], ["O", "2i", 0.478, 0.7762, 0.0416], ["N", "2i", 0.1257, 0.177, 0.8003], ["N", "2i", 0.3194, 0.7107, 0.0233], ["Cl", "2i", 0.2643, 0.6434, 0.4579], ["Cl", "2i", 0.4378, 0.3273, 0.2239]], "relaxed_in": "r²SCAN+rVV10", "starting_structure": "a measured one from the Crystallography Open Database"}, "values": {"filled_shells": {"C 2p": {"electrons_per_atom": 2.7, "centre_eV": -5.18, "lower_mark_eV": -9.7, "upper_mark_eV": -1.1}, "H 1s": {"electrons_per_atom": 0.7, "centre_eV": -6.25, "lower_mark_eV": -10.1, "upper_mark_eV": -3.5}, "O 2p": {"electrons_per_atom": 4.4, "centre_eV": -4.5, "lower_mark_eV": -9.0, "upper_mark_eV": -1.5}, "N 2p": {"electrons_per_atom": 2.6, "centre_eV": -5.77, "lower_mark_eV": -9.0, "upper_mark_eV": -1.3}, "Cl 3p": {"electrons_per_atom": 5.1, "centre_eV": -3.35, "lower_mark_eV": -6.7, "upper_mark_eV": -1.6}}, "shares_within_0.3_eV_of_the_valence_band_top_percent": {"C 2p": 68, "O 2p": 17, "Cl 3p": 10, "N 2p": 3, "the rest": 2}, "shares_within_0.3_eV_of_the_conduction_band_bottom_percent": {"O 2p": 42, "C 2p": 28, "N 2p": 27, "the rest": 3}, "shares_of_the_highest_filled_state_percent": {"C 2p": 66, "O 2p": 19, "Cl 3p": 12, "N 2p": 2, "the rest": 1}, "shares_of_the_lowest_empty_state_percent": {"O 2p": 41, "C 2p": 29, "N 2p": 26, "the rest": 3}}, "ground_state": {"method": "r²SCAN+rVV10", "program": "our DFT code", "energy_above_hull_meV_per_atom": 380, "magnetic_order": "none"}, "notes_on_the_results": {"notes": ["What a shell has below the lowest energy that is counted, as in the 2s bands of N, O and F, is left out, so its count can be short. That limit may run through a band here, so the marks and centres of H 1s may depend on it.", "The remaining notes are on the crystal's structure and ground state.", "The crystal's relaxation moved far from the starting structure.", "Its volume ends 7% smaller than in the measured structure from which it began. The calculation leaves out thermal and zero-point expansion.", "In our tests on crystals of molecules, so narrow a gap in r²SCAN+rVV10 was typically 25 to 40% narrower than HSE06's, which may itself be too narrow."]}, "run_times": {"this_property": ["Our DFT code, r²SCAN+rVV10 single point with density of states (78 atoms, 60 k-points, 264-point k-mesh for the density of states): 6.6 min on 16 vCPUs (Intel Xeon)."]}}